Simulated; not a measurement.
{"formula": "YSc2Cu4Ge2Si2", "space_group": "Immm", "property": "optical response and colour of a metal", "method": {"name": "r²SCAN", "program": "dft", "known_error": "In our tests on 21 metals, its reflectance near 633 nm missed the measured one by 4 percentage points in the median, but by 19 to 28 in copper, TiN and AuAl₂, and in an earlier test by 38 in VN."}, "notes": ["The spectrum is that of independent particles, without local fields or spin–orbit coupling. The free electrons' damping isn't calculated, but taken as 0.1 eV. The transitions between bands are smeared by 0.1 eV, and their lifetimes, which would smooth peaks and dips, are left out.", "A reflectance is a flat surface's at normal incidence, and the colour is that of its mirror reflection in daylight. They and ε are means over polarisations. The film is free-standing and has that mean ε, and the sunlight is AM1.5G. The sphere is far smaller than the wavelength, and a value for a range is a mean over photon energy.", "r²SCAN puts the filled d bands of Cu too high, so any transitions from them begin too low, in a true metal by some tenths of an eV.", "The lowest plasmon is taken as the first energy at which ε₁ rises through zero with an ε₂ under 2, or under 5 if that zero is sharp. The strongest peak of energy loss can lie far higher. Over 8 eV ε₁ often grazes zero, so the plasmon can be many eV wide, and another zero could have counted. Its energy hasn't been tested against measurement."], "values": {"unscreened_plasma_energy_of_free_electrons_eV": 3.11, "least_unscreened_plasma_energy_over_polarisations_eV": 2.41, "polarisation_of_plasmon_and_onset": "along a", "lowest_plasmon_eV": 16.34, "interband_onset_eV": null, "reflectance_percent": {"450 nm": 49, "550 nm": 50, "633 nm": 50, "650 nm": 49}, "permittivity_at_633_nm": {"ε1": 11, "ε2": 21}, "interband_ε2": {"0.5 eV": 35, "0.75 eV": 21, "1 eV": 16, "1.25 eV": 16, "1.5 eV": 16, "2 eV": 21, "3 eV": 18, "5 eV": 10}, "colour_CIELAB": {"L*": 76, "a*": 0, "b*": 1, "C*": 1}, "sunlight_absorbed_by_an_opaque_piece_percent": 51, "daylight_through_a_10_nm_film_percent": 21, "width_of_hyperbolic_range_eV": 0.0, "absorption_of_a_small_sphere_in_water_um2_per_um3": {"400 to 700 nm": 11, "700 to 1350 nm": 4.9}, "mean_interband_ε2_from_800_to_2500_nm": 19}, "structure": {"cell": {"a": 3.975, "b": 6.582, "c": 13.302}, "sites": [["Y", "2a", 0, 0, 0], ["Sc", "4j", 0.5, 0, 0.3725], ["Cu", "8l", 0, 0.3074, 0.3229], ["Ge", "4h", 0, 0.1869, 0.5], ["Si", "4i", 0, 0, 0.2209]], "relaxed_in": "r²SCAN", "starting_structure": "a calculated one from the Open Quantum Materials Database"}, "ground_state": {"method": "r²SCAN", "program": "dft", "energy_above_hull_meV_per_atom": 1, "magnetic_order": "none"}, "notes_on_the_results": {"notes": ["The free electrons' plasma energy is 3.11 eV (3.6 along a, 3.2 along b and 2.4 along c). The plasmon is given for light polarised along a, where the crystal conducts best. That polarisation's ε₁ first rises through zero at 1.03 eV, but with an ε₂ of 15 that is too damped to count as a plasmon. The lowest zero that is sharp, or has little loss, is the plasmon at 16.34 eV.", "Up to 8 eV, the mean ε₂ of the transitions between bands has a local peak of 21 at 2.0 eV. For light polarised along a, the ε₂ of the transitions between bands is already over 1 at 0.3 eV, the lowest energy that is looked at, so no onset is given. A clear window, in which it stays under 1 just above the plasmon, is looked for only where the plasmon lies under 5 eV.", "The absorption of a small sphere of it in water has no strong, clear peak between 0.5 and 5 eV, but rises to 51 μm² per μm³ by 5 eV. The sphere's plasmon needs ε₁ near −3.5 and a small ε₂.", "From 4.15 eV to 5.15 eV, ε₁ is negative for one polarisation and positive for another, and that is the widest of several such stretches. But to count as hyperbolic it has to be larger in size than ε₂ in both, and no such range is 0.05 eV wide. Within that stretch it comes nearest at 4.74 eV, where ε is −0.55 + 10i along a, 3.1 + 9.9i along b and −3.2 + 11i along c."]}, "run_times": {"this_property": ["r²SCAN single point with independent-particle optics (11 atoms, 432 k-points, 141 bands, k·p interpolation between the k-points): 1.9 min on 4 vCPUs (AMD EPYC)."]}}